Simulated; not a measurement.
{"formula": "PdPtZn", "space_group": "Cm", "property": "optical response and colour of a metal", "method": {"name": "r²SCAN", "program": "dft", "known_error": "In our tests on 21 metals, its reflectance near 633 nm missed the measured one by 4 percentage points in the median, but by 19 to 28 in copper, TiN and AuAl₂, and in an earlier test by 38 in VN."}, "notes": ["The spectrum is that of independent particles, without local fields or spin–orbit coupling. The free electrons' damping isn't calculated, but taken as 0.1 eV. The transitions between bands are smeared by 0.1 eV, and their lifetimes, which would smooth peaks and dips, are left out.", "A reflectance is a flat surface's at normal incidence, and the colour is that of its mirror reflection in daylight. They and ε are means over polarisations. The film is free-standing and has that mean ε, and the sunlight is AM1.5G. The sphere is far smaller than the wavelength, and a value for a range is a mean over photon energy.", "The lowest plasmon is taken as the first energy at which ε₁ rises through zero with an ε₂ under 2, or under 5 if that zero is sharp."], "caution": "The crystal's structure or ground state is in some doubt; see the notes after the results.", "values": {"unscreened_plasma_energy_of_free_electrons_eV": 5.73, "least_unscreened_plasma_energy_over_polarisations_eV": 5.04, "polarisation_of_plasmon_and_onset": "in the direction in which the crystal conducts best", "lowest_plasmon_eV": null, "interband_onset_eV": null, "reflectance_percent": {"450 nm": 56, "550 nm": 61, "633 nm": 64, "650 nm": 65}, "permittivity_at_633_nm": {"ε1": -9.4, "ε2": 18}, "interband_ε2": {"0.5 eV": 91, "0.75 eV": 46, "1 eV": 32, "1.25 eV": 25, "1.5 eV": 23, "2 eV": 17, "3 eV": 10, "5 eV": 5.6}, "plasmonic_quality_−ε1/ε2_at_633_nm": 0.52, "colour_CIELAB": {"L*": 82, "a*": 1, "b*": 5, "C*": 5}, "sunlight_absorbed_by_an_opaque_piece_percent": 32, "daylight_through_a_10_nm_film_percent": 27, "width_of_hyperbolic_range_eV": 0.0, "absorption_of_a_small_sphere_in_water_um2_per_um3": {"400 to 700 nm": 19, "700 to 1350 nm": 4.4}, "mean_interband_ε2_from_800_to_2500_nm": 38}, "structure": {"cell": {"a": 13.608, "b": 2.831, "c": 4.622, "beta": 103.31}, "sites": [["Pd", "2a", 0, 0, 0], ["Pd", "2a", 0.3216, 0, 0.0356], ["Pt", "2a", 0.1441, 0, 0.5697], ["Pt", "2a", 0.8226, 0, 0.541], ["Zn", "2a", 0.4804, 0, 0.4917], ["Zn", "2a", 0.663, 0, 0.0782]], "relaxed_in": "r²SCAN", "starting_structure": "a calculated one from the Alexandria database"}, "ground_state": {"method": "r²SCAN", "program": "dft", "energy_above_hull_meV_per_atom": 14, "magnetic_order": "none"}, "notes_on_the_results": {"notes": ["The free electrons' plasma energy is 5.73 eV (6.4 along b, 5.7 at 13° from a and 5.0 at 26° from c). The plasmon is given for light polarised in the direction in which the crystal conducts best. That polarisation's ε₁ first rises through zero at 4.48 eV, but with an ε₂ of 5.3 that is too damped to count as a plasmon. That polarisation has no plasmon up to 24 eV.", "For light polarised in the direction in which the crystal conducts best, the ε₂ of the transitions between bands is already over 1 at 0.3 eV, the lowest energy that is looked at, so no onset is given.", "At 633 nm, depending on the polarisation, the reflectance runs from 62 to 66%, a contrast of 4 points.", "The absorption of a small sphere of it in water has no strong, clear peak between 0.5 and 5 eV, but rises to 65 μm² per μm³ by 5 eV. The sphere's plasmon needs ε₁ near −3.5 and a small ε₂.", "From 4.48 eV to 6.16 eV, ε₁ is negative for one polarisation and positive for another, and that is the widest of several such stretches. But to count as hyperbolic it has to be larger in size than ε₂ in both, and no such range is 0.05 eV wide. Within that stretch it comes nearest at 4.81 eV, where ε is −0.71 + 5.5i along a and 0.68 + 5.2i along b.", "The remaining notes are on the crystal's structure and ground state.", "Another structure of this formula, one from OQMD in space group Pm, lies 6 meV per atom below the crystal."]}, "run_times": {"this_property": ["r²SCAN single point with independent-particle optics (6 atoms, 750 k-points, 98 bands, k·p interpolation between the k-points): 3.6 min on 4 vCPUs (Intel Xeon)."]}}